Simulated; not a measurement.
{"material": "amorphous B₆₈Ge₁₆Si₁₆ oxide", "nominal_atomic_percent": {"B": 25.56, "Ge": 6.02, "O": 62.41, "Si": 6.02}, "how_its_cells_were_made": "The learned potential PET-MAD-S 1.6 cooled 6 melts of about 100 atoms (starting temperature 3100 to 4000 K) at 85 to 110 K/ps, with its pressure corrected to DFT's, to 45% of their starting temperature, and then to 300 K in a few ps. VASP, in r²SCAN+rVV10 without spin, then relaxed each glass's atoms and volume at 0 K. Springs kept the hot anions from pairing. So fast a quench leaves more disorder than a real glass has, and the composition may really crystallise or unmix.", "caution": "Some of these results are doubtful; see the notes after them.", "cell": "Number 3 of 6. One cell's values scatter about the glass's.", "atoms_in_the_cell": {"B": 26, "Ge": 6, "O": 63, "Si": 6}, "structure": {"method": "A learned potential's quench, last relaxed in r²SCAN+rVV10 by our DFT code.", "cubic_cell_side_angstrom": 11.159, "positions_angstrom": {"B": [[1.21, 7.86, 2.74], [5.05, 9.43, 2.97], [9.69, 4.04, 2.72], [2.01, 7.2, 8.56], [9.64, 8.98, 10.75], [2.89, 1.68, 0.12], [0.08, 6.05, 9.78], [1.17, 1.68, 3.93], [10.26, 5.05, 0.56], [4.44, 6.03, 6.74], [5.0, 7.45, 1.21], [1.42, 2.52, 9.36], [1.29, 0.85, 1.65], [8.98, 4.39, 6.59], [5.8, 5.04, 1.81], [8.84, 10.34, 2.87], [8.83, 2.64, 6.19], [1.73, 3.93, 4.1], [4.69, 1.53, 9.54], [2.67, 7.74, 6.46], [8.82, 7.18, 0.98], [3.63, 4.56, 2.81], [8.26, 10.25, 9.11], [2.31, 6.21, 3.89], [5.77, 10.47, 9.54], [0.72, 0.88, 7.85]], "Ge": [[2.93, 1.07, 6.02], [9.96, 6.74, 3.24], [7.31, 2.82, 2.55], [3.41, 3.48, 7.78], [4.42, 9.55, 5.77], [6.67, 7.62, 6.84]], "O": [[10.9, 0.3, 7.12], [7.67, 7.38, 8.28], [1.52, 8.98, 2.06], [4.17, 7.44, 0.13], [0.89, 2.93, 4.46], [2.32, 9.37, 10.81], [6.38, 1.9, 3.78], [5.56, 0.59, 9.07], [8.62, 7.39, 2.32], [0.7, 11.13, 0.78], [2.77, 3.6, 3.24], [9.69, 5.06, 3.64], [8.05, 3.72, 5.77], [2.78, 9.07, 6.2], [9.88, 8.13, 7.16], [6.97, 1.41, 1.47], [8.63, 8.2, 0.1], [1.56, 5.23, 4.5], [2.57, 1.28, 1.38], [9.39, 10.08, 5.53], [5.15, 8.62, 1.89], [9.94, 9.95, 2.51], [7.05, 10.02, 9.69], [4.87, 8.91, 4.21], [7.77, 7.96, 5.53], [1.93, 7.52, 3.86], [9.76, 3.31, 7.02], [0.63, 1.31, 2.75], [1.96, 0.79, 4.6], [8.98, 2.89, 3.01], [4.71, 4.23, 2.06], [1.99, 2.45, 10.59], [5.8, 6.11, 6.69], [1.81, 3.49, 8.46], [10.24, 7.7, 4.63], [8.36, 10.81, 7.87], [8.74, 1.35, 5.93], [3.19, 7.83, 8.9], [7.02, 4.42, 1.92], [3.42, 5.88, 3.14], [0.47, 1.6, 8.98], [5.15, 10.8, 2.76], [3.41, 2.75, 6.19], [7.64, 10.69, 3.25], [4.54, 2.69, 8.83], [10.08, 6.49, 9.21], [4.75, 9.66, 9.91], [9.41, 9.89, 9.76], [9.22, 5.95, 0.56], [3.82, 5.13, 7.54], [1.3, 6.57, 9.52], [10.37, 4.11, 1.54], [1.66, 7.22, 7.24], [5.77, 6.36, 1.51], [3.7, 6.94, 6.01], [0.04, 5.07, 10.74], [4.08, 1.3, 10.74], [10.93, 8.78, 11.16], [9.06, 5.68, 6.89], [5.58, 8.99, 6.97], [4.38, 0.12, 5.89], [0.25, 6.97, 2.28], [2.05, 0.72, 7.5]], "Si": [[1.03, 9.57, 0.62], [9.31, 8.48, 5.69], [9.37, 0.05, 6.68], [9.2, 6.9, 7.95], [6.44, 0.57, 2.79], [3.62, 8.59, 10.27]]}}, "density": {"method": "The volume that VASP's r²SCAN+rVV10 gave after the learned potential's quench.", "known_error": "It was 4% from the measured density (root mean square) in 45 oxide glasses and dense films.", "g_per_cm3": 2.26}, "thermal_conductivity": {"method": "Calculated by the harmonic theory of Allen and Feldman, in r²SCAN+rVV10 without spin, by our plane-wave PAW DFT code. That relaxed the cell's atoms again at its volume, to 0.003 eV/Å, and found its force constants by perturbation theory, at 500 eV and Γ. They were interpolated to 4×4×4 wavevectors, with the long-ranged forces of the Born charges. A mode's diffusivity sums its couplings to the others by the heat flux, and we gave that sum's delta function a Gaussian's standard deviation of 1.8 meV, which is four spacings of the lower half of the modes. The modes have Bose–Einstein statistics, and the structure is frozen at every temperature. Anharmonicity, the long free paths of sound waves, any electrons' heat and a film's interfaces are left out.", "known_error": "It usually reads low, and it failed its check on films. For about 55 bulk oxide glasses at room temperature, it gave a median 0.8 of the measured value, and 0.65 to 1.1 for eight in ten. About a quarter of those were measured as diffusivities, which we multiplied by our own heat capacities. For 19 oxide and nitride films the median was 0.8 too, but that range was 0.5 to 1.6, and it predicted the changes between one laboratory's films no better than assuming none. In–Zn and In–Ga–Zn oxides read 0.45 to 0.75, and no oxide of Hf or Zr could be checked. Other temperatures are nearly unchecked, and the cold values can be much lower still, as Si₃N₄'s was at 100 K.", "at_300_k_w_per_m_k": 0.502, "along_x_y_and_z_at_300_k_w_per_m_k": [0.477, 0.662, 0.367], "by_temperature_w_per_m_k": {"100 K": 0.297, "150 K": 0.371, "200 K": 0.425, "250 K": 0.467, "300 K": 0.502, "400 K": 0.559, "500 K": 0.603, "600 K": 0.637}}, "dielectric_response": {"method": "Perturbation theory in r²SCAN+rVV10 by our DFT code, on a shifted 2×2×2 mesh, with the ions' part from the harmonic modes at Γ. One soft mode can dominate that part in a cell.", "known_error": "These weren't themselves checked against measurements. In 356 oxide cells both constants were a median 2% above those of a method in VASP, whose static constant erred by about 25% against measured oxides. That one was 1.6 to 1.8 times too high for five of nine films with much La or Zr, and only 0.4 to 0.6 of the four highest measured constants, those of Nb₂O₅, SrTa₂O₆, LaLuO₃ and a bismuth borate.", "electronic_dielectric_constant": 2.21, "static_dielectric_constant": 3.73, "mean_born_charges_e": {"B": 2.2, "Ge": 3.1, "O": -1.51, "Si": 3.27}}, "notes_on_the_results": {"caution": ["In this cell, as last relaxed in r²SCAN+rVV10 by our DFT code, boron has only two neighbours within 2 Å at 1 of 26 sites. The learned potential's fast quench often leaves such atoms, which a real glass needn't have. In r²SCAN+rVV10, cells with them typically have a harmonic mode at 1,800 to 2,100 cm⁻¹, which cells without them lack."]}, "run_times": ["r²SCAN+rVV10 relaxation, perturbation theory with a field and Allen–Feldman sums in our DFT code (101 atoms): 450 s on 16 vCPUs (AMD EPYC)."]}